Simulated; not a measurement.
{"formula": "Ti6AsN4", "space_group": "Cmcm", "property": "plasma frequency and Fermi velocity", "method": {"name": "r²SCAN", "program": "The DFT code and BoltzTraP2 26.3.1", "known_error": "In our tests on 28 metals, its plasma frequencies missed the measured ones by 13% in the median and were mostly too high, most of all in the magnets Fe and FeSn, at 1.7 and 2.6 times the measured."}, "notes": ["BoltzTraP2 interpolated the bands from 2791 irreducible k-points. The sums over the Fermi surface are at 300 K, without spin–orbit coupling. The plasma frequency is Drude's, unscreened. All electrons are taken to have one mean free path λ, which isn't calculated. Correlations that make electrons heavier are left out."], "values": {"plasma_frequency_eV": 2.84, "rms_fermi_velocity_1e5_m_per_s": 2.66, "resistivity_times_mean_free_path_1e-16_ohm_m2": 17.8, "lowest_plasma_frequency_eV": 2.46, "highest_plasma_frequency_eV": 3.07, "resistivity_times_mean_free_path_along_best_axis_1e-16_ohm_m2": 14.8, "resistivity_times_mean_free_path_along_worst_axis_1e-16_ohm_m2": 21.9}, "structure": {"cell": {"a": 3.133, "b": 10.061, "c": 15.702}, "sites": [["Ti", "4a", 0, 0, 0], ["Ti", "4c", 0, 0.1412, 0.25], ["Ti", "8f", 0, 0.2786, 0.5799], ["Ti", "8f", 0, 0.4607, 0.149], ["As", "4c", 0, 0.8348, 0.25], ["N", "8f", 0, 0.0902, 0.1221], ["N", "8f", 0, 0.3613, 0.0386]], "relaxed_in": "r²SCAN", "starting_structure": "a calculated one from the Alexandria database"}, "ground_state": {"method": "r²SCAN", "program": "dft", "energy_above_hull_meV_per_atom": 49, "magnetic_order": "none"}, "notes_on_the_results": {"notes": ["The plasma frequency is 3.07 eV along a, 2.96 along c and 2.46 along b, with a root mean square of 2.84. On their own k-mesh, these sums have 0.49 states per eV and atom at the Fermi level.", "The resistivity times λ is 14.8 × 10⁻¹⁶ Ω m² along a, 18.1 along c and 21.9 along b, with a harmonic mean of 17.8."]}, "run_times": {"this_property": ["r²SCAN single point with band energies, 11 runs (22 atoms, 216 k-points): from 19 s (bands at 172 k-points) to 2.5 min (bands at 931 k-points) on 16 vCPUs, summing to 9.2 min.", "BoltzTraP2, band interpolation and Boltzmann transport, 5 runs (22 atoms): from 5 s (11 bands, 72 irreducible k-points) to 78 s (12 bands, 2,791 irreducible k-points) on 4 vCPUs (AMD EPYC), summing to 1.8 min.", "Together these used 2.6 vCPU-hours."]}}